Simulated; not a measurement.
{"formula": "ZnS", "space_group": "P6_3mc", "property": "the gap and the moments in a hybrid functional", "method": {"name": "a hybrid functional, starting from the crystal as relaxed in r²SCAN", "program": "dft", "settings": {"hybrid": "r2SCAN0"}, "run_in": "r²SCAN0", "as_run": ["The DFT code calculated the crystal as relaxed in r²SCAN, with no atom moved, in r²SCAN0, which has 25% exact exchange at every range, with the rest of exchange and correlation from r²SCAN."], "in_general": "Bands and any moments are made self-consistent in the hybrid from the ground state's magnetic order, with atoms held and without spin–orbit coupling. The less a crystal screens, the more exact exchange it needs. In our tests against 125 nonmagnetic solids' measured gaps, HSE06 was mostly nearer where PBE0 gave under 5 eV, which averaged 0.5 too wide. PBE0 was nearer above. Beyond 6.5 eV both fell short. The DFT code gives the levels and the moments, and our own scripts find the band edges among them."}, "notes": ["The DFT code calculated the crystal as relaxed in r²SCAN, with no atom moved, in r²SCAN0, which has 25% exact exchange at every range, with the rest of exchange and correlation from r²SCAN."], "structure": {"cell": {"a": 3.806, "c": 6.245}, "sites": [["Zn", "2b", "1/3", "2/3", 0], ["S", "2b", "1/3", "2/3", 0.3743]], "relaxed_in": "r²SCAN", "starting_structure": "a measured one from the Crystallography Open Database"}, "values": {"band_gap_by_r²SCAN0_in_eV": 4.46}, "notes_on_the_results": {"notes": ["Band gap (r²SCAN0): 4.46 eV, direct, at Γ. r²SCAN's own gap is 2.78 eV, and direct."]}, "run_times": {"this_calculation": ["r²SCAN0 single point (4 atoms, 144 k-points): 7 s on 16 vCPUs (Intel Xeon)."]}}